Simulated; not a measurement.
{"material": "amorphous SiO₂/largely crystalline HfO₂ with an oxide layer of 50% Ca and 50% Pr", "family": "dipole layers between amorphous silica and largely crystalline hafnia", "design": {"dopant": "Pr", "codopant": "Ca", "share": 50}, "added_cations_1e14_per_cm2": {"Ca": 3.63, "Pr": 3.63}, "method": "Learned potentials made this structure. NEP89 quenched the two films, and PET-MAD relaxed them, and then, with every mass set to 25 u, melted the middle of the stack at 5000 K, held it at 3200 K for 4.5 ps, cooled it to 1400 K in 9 ps and then to 100 K, and relaxed it. r²SCAN in our DFT code at 500 eV (PAW, Γ point, dipole correction) then relaxed it for up to 12 steps, towards 0.12 eV/Å. Atoms tagged 0 stayed where the potentials put them, and those tagged 2 moved as one body. The undoped stacks' and crystalline oxides' values were calculated beforehand in our DFT code, with the same PAW files. A threshold shift is the vacuum step of a blank, which is the same stack with a layer of HfO₂, less this stack's. The learned potential is poor for open 4f shells, so it melted La in place of Pr, and only the DFT relaxation tells the two apart. There Pr is trivalent, with its 4f electrons held in the core, so their levels are left out of the gap.", "check_against_measurements": "This method missed its check: for six elements, differences between mean shifts were 0.32 V off, where 0.25 was allowed and predicting no change gives 0.44. That supports a large change's direction, and not its size. The other quantities are unchecked. No measured shift was compared for Ca. No measured shift was compared for Pr.", "limits": "There is no silicon channel, gate metal or fixed charge, and the layer was put at the interface by hand. The potentials have no explicit long-range electrostatics. PET-MAD's energies favour large dipoles more than r²SCAN's do, so it probably exaggerates differences between layers. The slab's free faces can set its gap. The melt's height is fixed by an assumed volume for each oxide, which the added thickness mostly repeats.", "note": "This is one small glass. Its step scatters from glass to glass by 0.6 to 1.2 V, depending on the layer, so only the mean of many is a prediction. A state's shares are as our DFT code divides it among the atoms, and another division would give other shares.", "caution": "Some of these results are doubtful; see the notes after them.", "zero_of_the_shifts": "The blank only adds HfO₂ to HfO₂, which should shift nothing, yet its vacuum step lies 0.26 ± 0.05 V from that of the stack with no layer, for an unknown cause. So the zero of these shifts is unsure by about that much, and those from the blank were mostly more negative than the measured ones.", "threshold_shift_of_all_cells_V": {"mean": -0.807, "standard_error": 0.086, "cells": 125, "mean_from_the_stack_with_no_layer": -0.549}, "r2SCAN": {"vacuum_step_hafnia_less_silica_eV": -1.002, "slab_gap_eV": 4.463, "highest_filled_state_shares": {"O": 0.94, "Si": 0.0, "Hf": 0.04, "Ca": 0.01, "Pr": 0.01}, "lowest_empty_state_shares": {"O": 0.4, "Si": 0.0, "Hf": 0.56, "Ca": 0.0, "Pr": 0.03}, "threshold_shift_V": -1.001, "largest_force_left_eV_per_angstrom": 0.108, "dopants": {"Ca": {"effective_coordination_number": 5.03, "oxygen_bond_angstrom": 2.279, "share_of_its_oxygens_on_Si": 0.84, "share_of_its_oxygens_on_Hf": 0.21}, "Pr": {"effective_coordination_number": 4.86, "oxygen_bond_angstrom": 2.388, "share_of_its_oxygens_on_Si": 0.67, "share_of_its_oxygens_on_Hf": 0.44}}, "Si_O_Si_bridges": 38, "oxygens_on_one_Si": 20, "O_O_bonds": 0}, "structure_from_the_learned_potentials": {"cell_angstrom": [10.5, 10.5, 30.0], "elements": "O O Si O Si Si Si O O O O Si O O O O O O O Si O Si O Si O Si Si O O Si O Si O O O O O Si O O Si O Si Si O O Si O O O O Si Si O O O Si O Si O O O O O O O O Si O Si Si O Hf O O Hf O Hf O O Hf O Hf O O O O O Hf Hf O O Hf O O O O Hf O O Hf O O O O O O O Hf Hf O O O O Hf O Hf O Hf Hf O O Hf Hf Hf O O Hf O O Hf O Hf O O O O Hf O Hf O O O O Ca O Ca O O Pr Ca O Pr O O Ca O Pr O Pr O O", "tags": "011100011011011010010101011011011011110001000101111110110001100010011101221111111222212112211211212112111122122121222221122211212222211122112121111111111111111111", "positions_angstrom": [[1.367, 3.552, 9.419], [1.296, 4.961, 11.842], [6.845, 4.887, 9.972], [6.257, 5.85, 11.113], [2.68, 0.043, 7.624], [1.785, 3.06, 7.922], [7.221, 2.867, 6.307], [5.973, 1.779, 12.318], [8.791, 9.05, 11.272], [1.906, 1.447, 7.856], [6.398, 9.755, 11.881], [1.506, 0.407, 19.909], [5.672, 4.278, 9.011], [2.299, 1.142, 13.334], [0.306, 7.931, 12.157], [3.459, 10.0, 8.97], [5.001, 8.119, 13.575], [0.466, 3.497, 6.997], [2.461, 7.602, 8.949], [3.027, 10.369, 14.073], [6.526, 1.433, 5.906], [10.254, 7.331, 13.58], [8.234, 2.994, 7.66], [7.646, 10.127, 10.883], [9.153, 5.465, 6.93], [3.716, 8.006, 12.647], [1.437, 4.24, 15.671], [6.089, 9.77, 7.14], [8.15, 1.128, 11.166], [6.041, 0.297, 13.12], [8.081, 5.749, 9.248], [10.412, 9.185, 11.228], [0.697, 2.552, 11.845], [5.876, 3.805, 6.52], [1.551, 9.482, 20.708], [9.683, 8.228, 14.788], [3.324, 6.425, 12.643], [1.78, 3.548, 11.007], [10.291, 7.312, 8.243], [7.688, 7.738, 7.718], [4.943, 3.433, 7.831], [10.392, 1.321, 14.225], [8.811, 6.591, 8.051], [9.366, 3.856, 6.777], [3.839, 0.305, 6.476], [3.85, 8.429, 11.097], [5.399, 0.698, 6.872], [3.275, 3.295, 11.349], [6.369, 5.563, 14.776], [2.608, 8.986, 13.331], [1.116, 6.55, 14.055], [5.929, 4.438, 15.874], [7.429, 2.445, 11.87], [5.242, 8.067, 8.93], [7.492, 3.573, 10.707], [10.469, 4.188, 15.048], [3.756, 8.474, 9.501], [8.5, 3.417, 5.388], [6.584, 8.789, 8.308], [2.648, 10.246, 15.611], [5.193, 3.097, 15.265], [1.533, 9.385, 7.327], [3.312, 3.668, 7.621], [7.314, 9.8, 9.356], [4.933, 4.952, 17.07], [0.505, 9.265, 9.72], [5.182, 1.82, 8.063], [0.724, 1.256, 12.876], [8.042, 3.031, 13.2], [2.071, 5.588, 13.156], [1.046, 8.33, 8.506], [0.392, 0.022, 11.928], [8.463, 9.633, 23.078], [4.965, 0.568, 24.605], [3.185, 6.443, 18.781], [10.248, 2.775, 20.467], [1.514, 6.887, 20.596], [4.93, 5.282, 19.203], [8.438, 9.318, 20.991], [5.039, 1.579, 20.369], [1.471, 5.168, 19.097], [10.21, 5.501, 22.796], [1.459, 4.382, 23.082], [3.213, 0.245, 22.793], [3.211, 5.492, 22.787], [7.083, 0.165, 14.286], [10.213, 0.25, 22.785], [6.502, 6.604, 18.881], [9.533, 8.348, 16.877], [6.713, 6.968, 24.178], [1.461, 0.567, 24.606], [8.876, 10.3, 17.036], [5.034, 0.016, 18.988], [1.458, 3.009, 24.556], [1.452, 1.598, 21.027], [8.636, 1.515, 20.639], [4.958, 3.01, 24.56], [8.2, 5.518, 19.021], [3.211, 2.966, 22.6], [5.033, 0.768, 17.172], [6.87, 2.637, 20.417], [8.46, 5.821, 24.612], [4.923, 9.348, 20.931], [1.488, 4.135, 20.925], [10.179, 6.058, 19.227], [6.677, 4.077, 19.066], [10.212, 8.224, 22.599], [6.712, 8.222, 22.595], [6.587, 7.972, 20.481], [10.213, 6.971, 24.184], [4.962, 5.819, 24.601], [4.872, 6.765, 20.721], [10.213, 2.974, 22.598], [8.573, 4.068, 20.795], [3.213, 6.966, 24.175], [3.212, 8.218, 22.591], [10.214, 1.717, 24.18], [6.714, 0.249, 22.788], [6.713, 1.715, 24.183], [3.297, 2.647, 20.567], [7.068, 1.333, 18.761], [8.463, 0.567, 24.606], [1.462, 9.632, 23.077], [3.212, 1.715, 24.184], [10.111, 7.667, 20.533], [4.9, 4.067, 20.948], [8.462, 8.262, 24.551], [3.26, 7.929, 20.382], [4.961, 8.26, 24.549], [8.464, 3.009, 24.554], [4.962, 4.378, 23.081], [6.713, 5.497, 22.79], [8.462, 4.384, 23.083], [3.717, 8.932, 18.623], [2.478, 4.461, 14.274], [8.275, 6.75, 20.669], [1.464, 8.261, 24.55], [4.964, 9.632, 23.077], [3.258, 3.828, 18.962], [8.539, 10.452, 19.263], [1.464, 5.82, 24.607], [9.636, 8.672, 18.902], [6.707, 2.97, 22.602], [8.657, 6.571, 17.216], [4.085, 2.804, 13.297], [1.887, 2.759, 16.167], [9.836, 4.097, 12.892], [2.862, 0.928, 19.135], [4.539, 0.326, 13.729], [6.807, 6.971, 12.905], [8.614, 5.258, 15.463], [0.97, 8.617, 16.962], [0.662, 0.808, 16.379], [1.691, 5.362, 16.833], [0.164, 3.566, 18.725], [3.858, 2.677, 17.097], [6.736, 9.332, 18.983], [7.038, 1.418, 16.213], [0.141, 0.698, 19.057], [2.947, 7.744, 16.751], [9.092, 6.23, 13.287], [7.33, 3.801, 16.477]]}, "structure_after_r2SCAN": {"cell_angstrom": [10.5, 10.5, 30.0], "elements": "O O Si O Si Si Si O O O O Si O O O O O O O Si O Si O Si O Si Si O O Si O Si O O O O O Si O O Si O Si Si O O Si O O O O Si Si O O O Si O Si O O O O O O O O Si O Si Si O Hf O O Hf O Hf O O Hf O Hf O O O O O Hf Hf O O Hf O O O O Hf O O Hf O O O O O O O Hf Hf O O O O Hf O Hf O Hf Hf O O Hf Hf Hf O O Hf O O Hf O Hf O O O O Hf O Hf O O O O Ca O Ca O O Pr Ca O Pr O O Ca O Pr O Pr O O", "tags": "011100011011011010010101011011011011110001000101111110110001100010011101221111111222212112211211212112111122122121222221122211212222211122112121111111111111111111", "positions_angstrom": [[1.367, 3.552, 9.419], [1.323, 4.822, 11.826], [6.859, 4.876, 9.978], [6.294, 5.837, 11.122], [2.68, 0.043, 7.624], [1.785, 3.06, 7.922], [7.221, 2.867, 6.307], [6.089, 1.728, 12.182], [8.839, 8.952, 11.25], [1.906, 1.447, 7.856], [6.503, 9.675, 11.834], [2.059, 0.678, 19.631], [5.672, 4.278, 9.011], [2.329, 1.028, 13.397], [0.441, 7.786, 11.97], [3.459, 10.0, 8.97], [5.074, 7.979, 13.546], [0.466, 3.497, 6.997], [2.461, 7.602, 8.949], [3.203, 10.283, 14.006], [6.526, 1.433, 5.906], [10.374, 7.188, 13.378], [8.234, 2.994, 7.66], [7.741, 10.082, 10.851], [9.153, 5.465, 6.93], [3.801, 7.923, 12.604], [1.754, 4.325, 15.656], [6.089, 9.77, 7.14], [8.282, 1.072, 11.096], [6.153, 0.275, 13.01], [8.081, 5.749, 9.248], [10.464, 9.11, 11.219], [0.771, 2.396, 11.768], [5.876, 3.805, 6.52], [2.082, 9.756, 20.426], [9.702, 8.102, 14.527], [3.36, 6.374, 12.435], [1.815, 3.45, 10.98], [10.291, 7.312, 8.243], [7.688, 7.738, 7.718], [4.943, 3.433, 7.831], [10.47, 1.52, 14.196], [8.811, 6.591, 8.051], [9.366, 3.856, 6.777], [3.839, 0.305, 6.476], [3.867, 8.5, 11.096], [5.399, 0.698, 6.872], [3.317, 3.172, 11.274], [6.736, 5.806, 14.592], [2.705, 8.865, 13.395], [1.223, 6.479, 13.946], [6.276, 4.616, 15.59], [7.547, 2.401, 11.782], [5.242, 8.067, 8.93], [7.529, 3.542, 10.651], [10.713, 4.241, 15.254], [3.756, 8.474, 9.501], [8.5, 3.417, 5.388], [6.584, 8.789, 8.308], [3.13, 10.285, 15.586], [5.454, 3.354, 14.96], [1.533, 9.385, 7.327], [3.312, 3.668, 7.621], [7.314, 9.8, 9.356], [5.386, 5.172, 16.847], [0.505, 9.265, 9.72], [5.182, 1.82, 8.063], [0.784, 1.182, 12.873], [8.156, 2.88, 13.154], [2.168, 5.523, 13.039], [1.046, 8.33, 8.506], [0.379, -0.133, 12.086], [9.016, 9.909, 22.806], [5.518, 0.844, 24.334], [3.718, 6.695, 18.534], [10.78, 3.054, 20.23], [2.07, 7.173, 20.35], [5.477, 5.536, 18.947], [8.994, 9.608, 20.71], [5.591, 1.839, 20.06], [2.002, 5.442, 18.894], [10.763, 5.777, 22.525], [2.011, 4.658, 22.81], [3.766, 0.521, 22.522], [3.764, 5.768, 22.516], [7.163, 0.123, 14.19], [10.766, 0.526, 22.514], [7.048, 6.85, 18.677], [9.874, 8.548, 16.608], [7.266, 7.244, 23.907], [2.014, 0.843, 24.335], [9.355, 10.574, 16.744], [5.573, 0.257, 18.682], [2.011, 3.285, 24.284], [1.985, 1.862, 20.744], [9.194, 1.781, 20.35], [5.51, 3.286, 24.288], [8.763, 5.771, 18.893], [3.763, 3.242, 22.328], [5.582, 1.026, 16.889], [7.406, 2.886, 20.127], [9.013, 6.097, 24.341], [5.466, 9.618, 20.643], [2.028, 4.398, 20.679], [10.727, 6.354, 19.027], [7.239, 4.332, 18.796], [10.764, 8.5, 22.328], [7.264, 8.498, 22.324], [7.125, 8.238, 20.223], [10.765, 7.247, 23.913], [5.515, 6.095, 24.33], [5.404, 7.029, 20.47], [10.766, 3.25, 22.327], [9.11, 4.34, 20.573], [3.766, 7.242, 23.903], [3.765, 8.494, 22.319], [10.766, 1.993, 23.908], [7.266, 0.525, 22.517], [7.266, 1.991, 23.912], [3.854, 2.9, 20.312], [7.618, 1.603, 18.467], [9.016, 0.843, 24.334], [2.015, 9.908, 22.806], [3.765, 1.991, 23.912], [10.667, 7.978, 20.266], [5.456, 4.314, 20.677], [9.014, 8.538, 24.28], [3.815, 8.196, 20.111], [5.514, 8.536, 24.278], [9.017, 3.285, 24.282], [5.514, 4.654, 22.809], [7.266, 5.773, 22.518], [9.015, 4.66, 22.812], [4.248, 9.172, 18.318], [2.632, 4.427, 14.15], [8.83, 7.052, 20.472], [2.017, 8.537, 24.279], [5.516, 9.908, 22.806], [3.777, 4.082, 18.735], [9.062, 10.721, 18.979], [2.017, 6.096, 24.336], [10.164, 8.94, 18.6], [7.26, 3.246, 22.331], [9.131, 6.776, 17.096], [4.214, 2.758, 13.196], [2.299, 2.87, 16.127], [10.041, 3.825, 13.162], [3.422, 1.176, 18.868], [4.614, 0.272, 13.44], [7.06, 7.123, 12.748], [8.934, 5.553, 15.367], [1.276, 8.736, 16.477], [1.123, 0.907, 16.268], [2.193, 5.537, 16.655], [0.634, 3.876, 18.505], [4.337, 2.878, 16.905], [7.284, 9.579, 18.693], [7.595, 1.625, 15.885], [0.717, 0.93, 18.728], [3.384, 7.888, 16.498], [9.267, 6.048, 13.067], [7.674, 3.94, 16.123]]}, "notes_on_the_results": {"known_limit": "Where our DFT code holds a lanthanide's 4f shell in the core, it uses pslibrary's PAW files with an added f projector. That projector was set by agreement with VASP, so a repeat in VASP isn't wholly independent. "}, "run_times": ["melt and quench of 2 cells with the learned potential PET-MAD, 64 runs (162 atoms): 2,072 to 5,404 s each on 4 vCPUs (AMD EPYC, Intel Xeon).", "r²SCAN relaxation in our DFT code, 126 runs (162 atoms): 146 to 1,388 s each on 16 vCPUs (AMD EPYC, Intel Xeon).", "HSE06 single point in our DFT code, 4 runs (162 atoms): 453 to 1,267 s each on 16 vCPUs (AMD EPYC, Intel Xeon)."]}